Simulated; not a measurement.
{"formula": "ZnSnN2", "space_group": "Pna2_1", "property": "electric field gradients and quadrupole couplings", "method": {"name": "r²SCAN", "program": "dft", "known_error": "In our tests on 74 crystals, 83 quadrupole couplings of various elements lay typically 10% from the measured ones, and within 25% four times in five, though small ones can be far off."}, "notes": ["The gradients are for atoms at rest. Vzz is the tensor's principal value of largest size. A coupling is the size of eQVzz/h, for the isotope's tabulated quadrupole moment Q (Stone, IAEA, INDC(NDS)-0833, 2021). A site's number counts its element's sites in the structure's order.", "Spin–orbit coupling is left out, which can move the gradients at and beside Sn. In our tests it moved some heavy elements' by next to nothing, and Bi's in Bi₂Se₃ by over half."], "caution": "Some of these results are doubtful; see the notes after them.", "structure": {"cell": {"a": 5.847, "b": 6.733, "c": 5.474}, "sites": [["Zn", "4a", 0.0827, 0.125, 0], ["Sn", "4a", 0.088, 0.6249, 0.0004], ["N", "4a", 0.08, 0.1243, 0.3749], ["N", "4a", 0.0825, 0.6256, 0.3795]], "relaxed_in": "r²SCAN", "starting_structure": "a calculated one from the Materials Project"}, "values": {"sites": {"Zn": {"Vzz_1e21_V_per_m2": -0.72, "asymmetry": 0.67, "isotope": "67Zn", "quadrupole_coupling_size_MHz": 2.13, "highest_NQR_line_MHz": 0.596}, "Sn": {"Vzz_1e21_V_per_m2": -2.41, "asymmetry": 0.12}, "N1": {"Vzz_1e21_V_per_m2": -2.98, "asymmetry": 0.75, "Vzz_axis": "at 34° to its shortest bond (to Zn)", "isotope": "14N", "quadrupole_coupling_size_MHz": 1.47, "highest_NQR_line_MHz": 1.38}, "N2": {"Vzz_1e21_V_per_m2": -2.93, "asymmetry": 0.81, "Vzz_axis": "at 33° to its shortest bond (to Zn)", "isotope": "14N", "quadrupole_coupling_size_MHz": 1.45, "highest_NQR_line_MHz": 1.38}}}, "ground_state": {"method": "r²SCAN", "program": "dft", "energy_above_hull_meV_per_atom": 0, "magnetic_order": "none"}, "notes_on_the_results": {"notes": ["By Löwdin's projections, N1's p orbital along the axis of Vzz holds 1.66 electrons, and the two across it 1.45 each on average; N2's p orbital along the axis of Vzz holds 1.65 electrons, and the two across it 1.45 each on average. These counts move charge from anions to cations, so they compare only between sites with like neighbours, and to about 0.03 electron. In our tests such counts followed large changes of a gradient, but not always those of about 10%.", "Where the asymmetry is near 1, Vzz's sign and axis say little.", "The remaining notes are on the crystal's structure and ground state.", "At its size, the gap in r²SCAN is typically 20 to 40% too narrow, by our tests, and can be under half the real one."]}, "run_times": {"this_property": ["r²SCAN single point with electric field gradients (16 atoms, 200 k-points): 23 s on 4 vCPUs (AMD EPYC).", "r²SCAN single point (16 atoms, 200 k-points): 29 s on 4 vCPUs (AMD EPYC).", "Together these used 3.5 vCPU-minutes."]}}